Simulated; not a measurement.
{"formula": "BaRh2Si9", "space_group": "C2/c", "property": "spin–orbit splittings at the band edges", "method": {"name": "r²SCAN with spin–orbit coupling", "program": "dft", "known_error": "In our tests on 11 semiconductors with no atom heavier than tellurium, r²SCAN's split-off energies were typically 5% under the measured ones (in Carrier and Wei, arXiv:cond-mat/0403409), while its gaps are usually too narrow, and its spin splittings have had only one test against measurement (Sakano et al., arXiv:1205.3005)."}, "notes": ["The bands, and so the gap, were made self-consistent with spin–orbit coupling, with no atom moved.", "The crystal has an inversion, which with time reversal keeps every level twofold, so no band's spins are split.", "Coordinates of k are in the reciprocal axes of the conventional cell.", "The remaining notes are on the crystal's structure and ground state.", "In an intermetallic compound, boride, carbide or silicide of a transition metal, the gap in r²SCAN can be too wide as well as too narrow."], "structure": {"cell": {"a": 6.235, "b": 21.366, "c": 6.249, "beta": 90.36}, "sites": [["Ba", "4e", 0, 0.1869, 0.25], ["Rh", "4e", 0, 0.569, 0.25], ["Rh", "4e", 0, 0.9318, 0.25], ["Si", "4e", 0, 0.7504, 0.25], ["Si", "8f", 0.0006, 0.3402, 0.5248], ["Si", "8f", 0.1264, 0.0435, 0.1113], ["Si", "8f", 0.128, 0.4555, 0.3889], ["Si", "8f", 0.2267, 0.159, 0.7528]], "relaxed_in": "r²SCAN", "starting_structure": "a calculated one from the Materials Project"}, "values": {"r²SCAN_gap_without_the_coupling_eV": 0.13, "r²SCAN_gap_with_the_coupling_eV": 0.13, "valence_top_at": "near k = (0.05, 0.01, 0.3)", "conduction_bottom_at": "near k = (0.02, 0.98, 0.15)", "valence_spin_splitting_meV": 0, "valence_spin_splitting_coefficient_α_eV_Å": 0, "conduction_spin_splitting_meV": 0, "conduction_spin_splitting_coefficient_α_eV_Å": 0}, "ground_state": {"method": "r²SCAN", "program": "dft", "energy_above_hull_meV_per_atom": 11, "magnetic_order": "none"}, "notes_on_the_results": {"notes": ["Without the coupling, neither edge is a threefold level that lies clear of the other bands, so no split-off energy is given."]}, "run_times": {"this_property": ["r²SCAN+SOC single point with band energies (24 atoms, 36 k-points, with a search for the band edges over many further k-points): 30 s on 16 vCPUs (AMD EPYC)."]}}